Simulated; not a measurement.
{"formula": "NaNi(SO4)F", "space_group": "C2/c", "property": "band gap and magnetic moments under pressure", "method": {"name": "r²SCAN+U (U = 2.4 eV on Ni), from cells of slightly less and more volume with the shape and atoms relaxed, at 0 K", "program": "dft", "known_error": "In our tests of r²SCAN on nine mostly stiff crystals without moments, the gap's dE/d ln V was on average 1.0 eV from the measured one and its dE/dP 7 meV per GPa, though a soft crystal's error per GPa can be many times that, and those tests say nothing of a magnet's slopes."}, "notes": ["The remaining notes are on the crystal's structure and ground state.", "In our tests on oxides of divalent Mn or Ni, the gap in r²SCAN with a U was mostly too narrow, by up to 1.8 eV.", "r²SCAN+U can choose the wrong magnetic order, or give one to a crystal that really has none."], "caution": "Some of these results are doubtful; see the notes after them.", "values": {"gap_slope_with_pressure_meV_per_GPa": null, "gap_slope_with_log_volume_eV": null, "least_direct_gap_slope_with_log_volume_eV": null, "log_moment_slope_with_log_volume": 0.0, "hydrostatic_bulk_modulus_GPa": 73.2}, "structure": {"cell": {"a": 6.593, "b": 8.536, "c": 7.094, "beta": 114.74}, "sites": [["Na", "4e", 0, 0.3365, 0.25], ["Ni", "4a", 0, 0, 0], ["S", "4e", 0, 0.6824, 0.25], ["O", "8f", 0.1068, 0.2186, 0.6447], ["O", "8f", 0.1682, 0.4206, 0.906], ["F", "4e", 0, 0.0864, 0.25]], "relaxed_in": "r²SCAN+U (U = 2.4 eV on Ni)", "starting_structure": "a calculated one from the Materials Cloud three-dimensional crystals database, as copied in the data set Massive Atomic Diversity"}, "ground_state": {"method": "r²SCAN+U", "program": "dft", "energy_above_hull_meV_per_atom": 0, "band_gap_eV": 4.52, "magnetic_order": "antiferromagnetic"}, "notes_on_the_results": {"notes": ["With 2% less and more volume (steps of 0.02 in ln V), and the shape and atoms relaxed, in the same magnetic order, the pressure changes by +1.53 and −1.39 GPa, which is a bulk modulus of 73.2 GPa. Each 1% of volume changes a by 0.44%, b by 0.18% and c by 0.41%, and the angles too.", "The r²SCAN+U gap changes by +8 meV when squeezed and by −33 meV when stretched. Those make no single slope. The squeezed side alone gives a dE/d ln V of −0.41 eV and the stretched side −1.66, and neither counts as a result.", "The least direct gap changes by +8 meV when squeezed and by −48 meV when stretched. Those make no single slope. The squeezed side alone gives a dE/d ln V of −0.38 eV and the stretched side −2.38, and neither counts as a result.", "The integral of the spin density's size, which is 0.25 μB per atom, changes by +0.01% when squeezed and by −0.01% when stretched, so d ln m/d ln V is 0.00."]}, "run_times": {"this_property": ["r²SCAN+U relaxation in a fixed cell, 9 runs (32 atoms, 120 k-points, spin-polarised): from 29 s (2 steps) to 79 s (5 steps) on 16 vCPUs (AMD EPYC), summing to 8.4 min.", "r²SCAN+U single point with band energies, 3 runs (32 atoms, 120 k-points, spin-polarised): from 38 s (bands at 36 k-points) to 44 s (bands at 56 k-points) on 16 vCPUs (AMD EPYC), summing to 2.1 min.", "Together these used 2.8 vCPU-hours."]}}